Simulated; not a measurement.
{"material": "amorphous SiO₂/largely crystalline HfO₂ with an oxide layer of 75% Sn and 25% Nd", "family": "dipole layers between amorphous silica and largely crystalline hafnia", "design": {"dopant": "Sn", "codopant": "Nd", "share": 25}, "added_cations_1e14_per_cm2": {"Nd": 1.81, "Sn": 5.44}, "method": "Learned potentials made this structure. NEP89 quenched the two films, and PET-MAD relaxed them, and then, with every mass set to 25 u, melted the middle of the stack at 5000 K, held it at 3200 K for 4.5 ps, cooled it to 1400 K in 9 ps and then to 100 K, and relaxed it. r²SCAN in our DFT code at 500 eV (PAW, Γ point, dipole correction) then relaxed it for up to 12 steps, towards 0.12 eV/Å. Atoms tagged 0 stayed where the potentials put them, and those tagged 2 moved as one body. The undoped stacks' and crystalline oxides' values were calculated beforehand in our DFT code, with the same PAW files. A threshold shift is the vacuum step of a blank, which is the same stack with a layer of HfO₂, less this stack's. The learned potential is poor for open 4f shells, so it melted La in place of Nd, and only the DFT relaxation tells the two apart. There Nd is trivalent, with its 4f electrons held in the core, so their levels are left out of the gap.", "check_against_measurements": "This method missed its check: for six elements, differences between mean shifts were 0.32 V off, where 0.25 was allowed and predicting no change gives 0.44. That supports a large change's direction, and not its size. The other quantities are unchecked. No measured shift was compared for Nd. No measured shift was compared for Sn.", "limits": "There is no silicon channel, gate metal or fixed charge, and the layer was put at the interface by hand. The potentials have no explicit long-range electrostatics. PET-MAD's energies favour large dipoles more than r²SCAN's do, so it probably exaggerates differences between layers. The slab's free faces can set its gap. The melt's height is fixed by an assumed volume for each oxide, which the added thickness mostly repeats.", "note": "This is one small glass. Its step scatters from glass to glass by 0.6 to 1.2 V, depending on the layer, so only the mean of many is a prediction. A state's shares are as our DFT code divides it among the atoms, and another division would give other shares.", "caution": "Some of these results are doubtful; see the notes after them.", "zero_of_the_shifts": "The blank only adds HfO₂ to HfO₂, which should shift nothing, yet its vacuum step lies 0.26 ± 0.05 V from that of the stack with no layer, for an unknown cause. So the zero of these shifts is unsure by about that much, and those from the blank were mostly more negative than the measured ones. This layer's mean shift is negative from the blank and positive from the stack with no layer, so the calculation doesn't show which way it moves a threshold.", "threshold_shift_of_all_cells_V": {"mean": -0.174, "standard_error": 0.07, "cells": 122, "mean_from_the_stack_with_no_layer": 0.072}, "r2SCAN": {"vacuum_step_hafnia_less_silica_eV": -1.125, "slab_gap_eV": 2.402, "highest_filled_state_shares": {"O": 0.95, "Si": 0.0, "Hf": 0.05, "Sn": 0.0, "Nd": 0.0}, "lowest_empty_state_shares": {"O": 0.53, "Si": 0.06, "Hf": 0.01, "Sn": 0.41, "Nd": 0.0}, "threshold_shift_V": 0.209, "largest_force_left_eV_per_angstrom": 0.511, "dopants": {"Nd": {"effective_coordination_number": 5.49, "oxygen_bond_angstrom": 2.411, "share_of_its_oxygens_on_Si": 0.0, "share_of_its_oxygens_on_Hf": 0.9}, "Sn": {"effective_coordination_number": 4.5, "oxygen_bond_angstrom": 2.006, "share_of_its_oxygens_on_Si": 0.43, "share_of_its_oxygens_on_Hf": 0.43}}, "Si_O_Si_bridges": 42, "oxygens_on_one_Si": 12, "O_O_bonds": 0}, "structure_from_the_learned_potentials": {"cell_angstrom": [10.5, 10.5, 30.0], "elements": "O O O O O O O O O O Si O O Si O Si O Si Si Si O O Si O Si Si O O O O O O O O O Si Si Si Si O O O O Si Si Si Si O O O O O O Si O Si Si Si O Si Si O O O Si O O O O O O O O O Hf O O Hf O O O O Hf Hf O Hf Hf O O O O O O O Hf Hf Hf O O O Hf O O O O Hf O O O O O Hf Hf O O O O Hf O O O Hf Hf O O Hf Hf O O O Hf O Hf O O Hf Hf O Hf O Hf O O O O Sn O Sn O O O O O Nd O Sn Sn O O O O Sn Sn O Nd O O", "tags": "11111101011001100110110011000111111010000000110010101101010001010100000021221212222211112112111112211221111222121222221121212211222221111121221111111111111111111111111", "positions_angstrom": [[4.211, 4.442, 12.39], [5.344, 6.513, 14.068], [9.564, 10.394, 11.237], [1.351, 0.504, 10.265], [9.59, 5.009, 11.448], [8.8, 4.75, 17.484], [4.453, 9.65, 7.1], [10.01, 0.82, 13.887], [8.537, 1.467, 6.652], [8.691, 7.308, 10.782], [3.122, 5.321, 11.587], [7.376, 3.233, 5.339], [0.946, 4.693, 7.34], [3.275, 1.694, 13.263], [5.581, 10.392, 10.778], [6.876, 3.673, 9.262], [5.668, 2.308, 6.864], [4.8, 9.971, 12.138], [1.522, 2.079, 10.671], [7.638, 4.477, 6.38], [7.424, 4.834, 10.237], [6.956, 2.121, 9.804], [7.037, 1.801, 6.124], [3.736, 7.984, 9.159], [0.773, 4.662, 15.159], [10.416, 10.33, 9.872], [4.227, 7.091, 6.752], [0.634, 2.072, 6.932], [2.06, 8.692, 7.234], [8.735, 9.102, 13.137], [4.683, 0.849, 13.046], [3.652, 5.668, 10.119], [7.572, 0.886, 12.823], [0.251, 2.632, 11.569], [1.682, 4.671, 11.356], [10.15, 5.696, 7.364], [8.963, 7.714, 12.365], [1.544, 3.213, 7.67], [5.978, 0.838, 9.511], [6.539, 0.26, 5.747], [0.088, 8.867, 9.066], [5.784, 6.479, 8.729], [7.687, 3.846, 7.878], [4.573, 2.698, 7.99], [6.039, 7.322, 12.831], [4.708, 6.858, 9.864], [0.469, 8.68, 7.484], [9.09, 5.178, 6.239], [5.484, 7.108, 11.278], [5.279, 3.87, 8.904], [5.7, 8.924, 13.01], [10.352, 9.984, 6.708], [2.776, 2.105, 11.745], [9.03, 0.158, 12.783], [9.738, 0.863, 8.839], [0.312, 4.19, 12.039], [5.798, 6.813, 7.122], [8.776, 5.756, 10.285], [4.536, 1.378, 8.945], [9.944, 0.983, 7.238], [3.575, 8.362, 7.57], [7.628, 6.931, 12.978], [6.461, 5.6, 6.293], [3.609, 2.877, 14.374], [6.073, 9.755, 6.963], [3.268, 9.42, 11.914], [9.519, 5.755, 8.857], [6.605, 8.215, 6.811], [3.15, 3.108, 7.329], [6.627, 10.364, 8.379], [1.504, 2.949, 9.257], [10.481, 7.232, 6.967], [4.605, 1.318, 22.844], [1.139, 5.194, 18.916], [1.103, 8.039, 24.234], [1.1, 9.293, 22.65], [7.585, 10.053, 15.622], [6.351, 5.454, 23.133], [2.983, 2.766, 20.639], [1.105, 6.567, 22.846], [6.351, 4.08, 24.604], [8.099, 9.295, 22.651], [9.852, 5.456, 23.134], [4.604, 2.787, 24.235], [0.904, 2.402, 19.403], [1.217, 4.009, 20.555], [9.863, 1.094, 19.312], [9.901, 4.9, 21.046], [8.102, 6.57, 22.843], [6.251, 5.256, 21.095], [8.714, 2.579, 19.812], [1.105, 4.042, 22.654], [8.655, 7.816, 17.52], [4.567, 0.151, 18.984], [2.761, 6.446, 19.03], [1.106, 9.126, 20.49], [2.752, 1.327, 19.17], [2.854, 1.64, 24.661], [2.852, 4.081, 24.612], [4.986, 4.363, 16.102], [9.872, 6.348, 18.236], [9.848, 1.641, 24.661], [2.854, 6.891, 24.661], [5.791, 7.999, 19.488], [2.321, 8.459, 14.707], [7.996, 4.317, 20.532], [2.374, 5.244, 15.175], [6.352, 9.331, 24.609], [8.103, 1.323, 22.835], [4.602, 6.57, 22.842], [2.833, 0.012, 20.963], [9.85, 0.205, 23.134], [4.627, 3.981, 20.466], [6.351, 6.889, 24.66], [9.852, 6.891, 24.66], [4.608, 9.294, 22.649], [4.599, 4.042, 22.652], [2.852, 0.205, 23.134], [2.819, 5.308, 20.96], [9.946, 10.417, 20.985], [1.101, 1.318, 22.85], [4.609, 9.311, 20.464], [4.604, 8.039, 24.233], [8.158, 10.389, 18.766], [2.853, 9.332, 24.602], [8.102, 2.789, 24.23], [0.784, 1.04, 15.464], [6.313, 10.407, 20.94], [8.102, 4.047, 22.648], [6.357, 1.638, 24.658], [8.101, 8.04, 24.235], [9.851, 4.083, 24.605], [6.355, 0.202, 23.133], [6.287, 2.817, 20.479], [0.225, 5.97, 16.011], [8.934, 9.701, 16.892], [6.34, 1.329, 19.165], [2.883, 8.04, 20.221], [1.102, 2.791, 24.238], [1.137, 10.395, 18.952], [2.853, 5.453, 23.138], [9.847, 9.332, 24.606], [2.495, 1.626, 17.027], [1.198, 7.495, 17.912], [4.486, 2.59, 18.582], [6.801, 1.078, 14.629], [5.231, 1.027, 15.777], [1.969, 7.201, 16.116], [0.236, 9.753, 16.074], [0.335, 3.233, 15.803], [2.186, 0.831, 14.066], [3.663, 6.982, 17.224], [0.349, 4.517, 13.612], [8.024, 8.454, 20.365], [9.718, 1.316, 17.159], [4.236, 4.876, 14.318], [8.653, 2.998, 16.675], [0.118, 7.527, 12.543], [7.81, 2.76, 14.938], [2.914, 6.593, 12.561], [7.029, 2.3, 17.633], [1.954, 8.253, 12.822], [4.245, 2.526, 16.519], [8.1, 6.083, 19.447], [6.071, 6.438, 17.783], [10.254, 7.738, 19.995], [4.501, 5.335, 18.982]]}, "structure_after_r2SCAN": {"cell_angstrom": [10.5, 10.5, 30.0], "elements": "O O O O O O O O O O Si O O Si O Si O Si Si Si O O Si O Si Si O O O O O O O O O Si Si Si Si O O O O Si Si Si Si O O O O O O Si O Si Si Si O Si Si O O O Si O O O O O O O O O Hf O O Hf O O O O Hf Hf O Hf Hf O O O O O O O Hf Hf Hf O O O Hf O O O O Hf O O O O O Hf Hf O O O O Hf O O O Hf Hf O O Hf Hf O O O Hf O Hf O O Hf Hf O Hf O Hf O O O O Sn O Sn O O O O O Nd O Sn Sn O O O O Sn Sn O Nd O O", "tags": "11111101011001100110110011000111111010000000110010101101010001010100000021221212222211112112111112211221111222121222221121212211222221111121221111111111111111111111111", "positions_angstrom": [[4.174, 4.391, 12.294], [5.289, 6.441, 14.056], [9.527, 10.332, 11.189], [1.332, 0.462, 10.237], [9.552, 4.972, 11.398], [8.728, 4.193, 17.7], [4.453, 9.65, 7.1], [9.892, 0.722, 13.821], [8.537, 1.467, 6.652], [8.642, 7.292, 10.763], [3.07, 5.253, 11.493], [7.376, 3.233, 5.339], [0.946, 4.693, 7.34], [3.168, 1.57, 13.11], [5.59, 10.327, 10.724], [6.876, 3.673, 9.262], [5.668, 2.308, 6.864], [4.772, 9.881, 12.047], [1.48, 2.04, 10.617], [7.638, 4.477, 6.38], [7.386, 4.847, 10.226], [6.954, 2.121, 9.808], [7.037, 1.801, 6.124], [3.736, 7.984, 9.159], [0.642, 4.563, 15.092], [10.396, 10.308, 9.852], [4.227, 7.091, 6.752], [0.634, 2.072, 6.932], [2.06, 8.692, 7.234], [8.655, 9.048, 13.07], [4.608, 0.779, 12.916], [3.582, 5.647, 10.033], [7.487, 0.834, 12.674], [0.204, 2.564, 11.518], [1.622, 4.612, 11.327], [10.15, 5.696, 7.364], [8.916, 7.651, 12.346], [1.544, 3.213, 7.67], [5.978, 0.838, 9.511], [6.539, 0.26, 5.747], [0.088, 8.867, 9.066], [5.784, 6.479, 8.729], [7.687, 3.846, 7.878], [4.573, 2.698, 7.99], [5.993, 7.25, 12.817], [4.675, 6.823, 9.844], [0.469, 8.68, 7.484], [9.09, 5.178, 6.239], [5.434, 7.015, 11.272], [5.279, 3.87, 8.904], [5.654, 8.858, 12.96], [10.352, 9.984, 6.708], [2.766, 2.082, 11.618], [8.927, 0.099, 12.691], [9.738, 0.863, 8.839], [0.244, 4.122, 11.988], [5.798, 6.813, 7.122], [8.744, 5.747, 10.26], [4.536, 1.378, 8.945], [9.944, 0.983, 7.238], [3.575, 8.362, 7.57], [7.586, 6.859, 12.974], [6.461, 5.6, 6.293], [3.366, 2.788, 14.207], [6.073, 9.755, 6.963], [3.268, 9.298, 11.762], [9.519, 5.755, 8.857], [6.605, 8.215, 6.811], [3.15, 3.108, 7.329], [6.627, 10.364, 8.379], [1.504, 2.949, 9.257], [10.481, 7.232, 6.967], [4.372, 0.943, 22.333], [1.003, 4.902, 18.446], [0.87, 7.664, 23.723], [0.868, 8.918, 22.14], [7.393, 9.911, 15.342], [6.119, 5.08, 22.622], [2.744, 2.431, 20.18], [0.872, 6.192, 22.335], [6.118, 3.705, 24.093], [7.866, 8.92, 22.14], [9.62, 5.081, 22.622], [4.372, 2.412, 23.724], [0.658, 2.065, 18.932], [0.984, 3.666, 20.051], [9.644, 0.725, 18.915], [9.658, 4.608, 20.453], [7.87, 6.195, 22.332], [6.038, 4.874, 20.586], [8.489, 2.072, 19.623], [0.873, 3.667, 22.143], [8.487, 7.469, 17.077], [4.343, -0.138, 18.521], [2.607, 6.125, 18.69], [0.873, 8.698, 19.951], [2.526, 0.987, 18.776], [2.622, 1.265, 24.15], [2.62, 3.706, 24.101], [4.823, 4.238, 15.87], [9.617, 6.049, 18.104], [9.615, 1.266, 24.15], [2.622, 6.516, 24.15], [5.518, 7.737, 19.02], [2.435, 8.316, 14.569], [7.774, 3.968, 19.932], [2.192, 5.168, 15.09], [6.119, 8.956, 24.098], [7.87, 0.948, 22.324], [4.37, 6.195, 22.331], [2.58, -0.325, 20.464], [9.618, -0.17, 22.623], [4.422, 3.644, 19.986], [6.119, 6.514, 24.149], [9.62, 6.516, 24.148], [4.376, 8.919, 22.138], [4.367, 3.668, 22.142], [2.62, -0.17, 22.622], [2.616, 4.937, 20.488], [9.734, 9.992, 20.495], [0.869, 0.943, 22.34], [4.357, 9.003, 19.994], [4.372, 7.664, 23.722], [7.973, 9.993, 18.295], [2.62, 8.957, 24.091], [7.87, 2.414, 23.719], [0.748, 0.687, 15.298], [6.102, 10.072, 20.441], [7.87, 3.672, 22.137], [6.124, 1.263, 24.147], [7.869, 7.665, 23.724], [9.618, 3.708, 24.094], [6.122, -0.172, 22.622], [6.071, 2.47, 19.982], [0.008, 5.871, 15.897], [8.78, 9.336, 16.48], [6.174, 0.968, 18.716], [2.697, 7.674, 19.937], [0.87, 2.416, 23.727], [0.938, 10.06, 18.482], [2.621, 5.078, 22.627], [9.615, 8.957, 24.095], [2.304, 1.344, 16.629], [0.937, 7.383, 17.908], [4.276, 2.314, 18.17], [6.681, 1.034, 14.468], [5.071, 0.907, 15.541], [1.57, 7.368, 16.027], [0.226, 9.267, 15.751], [0.188, 3.128, 15.731], [2.069, 0.607, 13.781], [3.363, 6.92, 16.943], [0.198, 4.417, 13.555], [7.717, 8.182, 19.909], [9.624, 0.91, 16.748], [3.997, 4.906, 14.186], [8.67, 2.721, 16.438], [0.071, 7.47, 12.547], [7.695, 2.726, 14.744], [2.865, 6.505, 12.509], [7.006, 1.968, 17.273], [1.929, 8.2, 12.714], [4.015, 2.391, 16.186], [7.706, 5.915, 18.988], [5.779, 6.278, 17.328], [9.883, 7.339, 19.768], [4.313, 5.03, 18.516]]}, "notes_on_the_results": {"known_limit": "Where our DFT code holds a lanthanide's 4f shell in the core, it uses pslibrary's PAW files with an added f projector. That projector was set by agreement with VASP, so a repeat in VASP isn't wholly independent. "}, "run_times": ["melt and quench of 2 cells with the learned potential PET-MAD, 64 runs (167 atoms): 2,183 to 5,127 s each on 4 vCPUs (AMD EPYC, Intel Xeon).", "r²SCAN relaxation in our DFT code, 128 runs (167 atoms): 126 to 1,354 s each on 16 vCPUs (AMD EPYC, Intel Xeon).", "HSE06 single point in our DFT code, 3 runs (167 atoms): 932 to 1,155 s each on 16 vCPUs (Intel Xeon)."]}